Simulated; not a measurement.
{"formula": "AlPO4", "space_group": "P3_121", "property": "point defect", "of": {"defect": "F on O's site", "site": ["O", "6c", 0.1229, 0.7069, 0.2694]}, "method": {"name": "DD-RSH-CAM supercell at one k-point, with the atoms held where r²SCAN left them after a search in PBEsol, and corrected for its size", "program": "VASP 6.6.1, with our DFT code for the band gap and the permittivities, and pydefect 0.10.1 for the correction", "known_error": "Seventeen donors' levels were 0.19 eV from measured ones on average, but the six deeper than 0.1 eV were 0.4 off and the worst 1.7."}, "notes": ["Only the nearest neighbours are listed, so longer bonds may be left out.", "In our tests on nine oxides of Zn, Cd or main-group metals, DD-RSH-CAM's gap was always wider than the measured one, by 0.7 eV on average. So this gap may be too wide, and levels may lie nearer one edge or both than is given.", "The remaining notes are on the crystal's structure and ground state.", "The gap in r²SCAN is typically 20 to 30% too narrow, by our tests."], "caution": "Some of these results are doubtful; see the notes after them.", "structure": {"cell": {"a": 4.952, "c": 10.972}, "sites": [["Al", "3a", 0.4658, 0, "1/3"], ["P", "3b", 0.4659, 0, "5/6"], ["O", "6c", 0.1229, 0.7069, 0.2694], ["O", "6c", 0.1557, 0.7413, 0.7833]], "relaxed_in": "r²SCAN", "starting_structure": "a measured one from the Crystallography Open Database"}, "values": {"host_band_gap_eV": 10.93, "stable_charges": [1, -1], "transition_levels": [{"charges": "+1/-1", "above_valence_band_eV": 6.92, "below_conduction_band_eV": 4.01}]}, "ground_state": {"method": "r²SCAN", "program": "our DFT code", "energy_above_hull_meV_per_atom": 0, "magnetic_order": "none"}, "notes_on_the_results": {"notes": ["Charges from +1 to −1 were calculated, in a supercell of 72 atoms whose images lie 9.9 Å apart. There, at one mean-value k-point, away from Γ, VASP relaxed 13 defect structures with PBEsol, and then, with r²SCAN, the best at each charge that the defect held. A relaxation stops, often at its first step in the second functional, once it is predicted to gain under 4 meV more in the first or 8 meV in the second, and that gain is counted. One that runs out of steps may have up to 50 meV left. The size correction (after Kumagai and Oba) uses a static permittivity of 4.5. Of two sites it is on the one that is lowest at a charge of +1, by 0.01 eV in PBEsol. Its other charges were started only there, and on another site its levels may differ.", "VASP then ran DD-RSH-CAM on three of the defect's structures and on the perfect cell, with the atoms held. Those are the states that were stable in r²SCAN or might become so, and the hybrid hasn't tested any other charge. The valence-band top is the perfect cell's highest level, moved by r²SCAN's step from its k-point to the true top, and the gap of 10.9 eV is DD-RSH-CAM's by our DFT code. DD-RSH-CAM's share of exact exchange falls from 100% at short range to 43% at long range, which is the inverse of the crystal's electronic permittivity, and is half way between at 0.3 Å.", "As the Fermi level rises through the gap, the defect's charge goes from +1 to −1. (+1/−1) lies 6.92 eV above the valence-band top and 4.01 eV below the conduction-band bottom. It takes more than one electron at once (negative U), and there the charge 0 lies 0.24 eV higher.", "Counting from the valence-band top, the study from r²SCAN's energies, in HSE06's gap of 7.7 eV, has (+1/−1) at 4.52 eV. That puts (+1/−1) 3.19 eV below HSE06's conduction-band bottom.", "At a charge of +1, it has 1 P at 1.67 Å and 1 Al at 1.89 Å, where O had 1 P at 1.53 Å and 1 Al at 1.74 Å. At a charge of −1, it has 1 Al at 1.71 Å, where O had 1 P at 1.53 Å and 1 Al at 1.74 Å (of which 1 P is now 2.70 Å away), and lies 1.5 Å off the site.", "At a charge of 0, DD-RSH-CAM leaves a force of 1.3 eV/Å, net of any in the perfect cell, on an atom of a localised state that misses being stable by 0.24 eV, so that state might gain up to some tenths of an eV by relaxing."]}, "run_times": {"this_property": ["Our DFT code, r²SCAN DFPT permittivity and Born charges with their ground state (18 atoms, 75 k-points, further k-points of its own for the field's response): 10 s on 16 vCPUs (AMD EPYC).", "Our DFT code, RPA@r²SCAN dielectric matrix at one q-point with its ground state (18 atoms, 4 k-points, 972 empty bands, 150 eV screening cutoff): 15 s on 16 vCPUs (AMD EPYC).", "Our DFT code, DD-RSH-CAM single point (18 atoms, 36 k-points): 34 s on 16 vCPUs (AMD EPYC).", "Our DFT code, DD-RSH-CAM's screened stand-in single point with band energies (18 atoms, 36 k-points, bands at 1 k-point): 49 s on 16 vCPUs (AMD EPYC).", "Our DFT code, r²SCAN single point (18 atoms, 75 k-points): 11 s on 4 vCPUs (AMD EPYC).", "Our DFT code, HSE06 single point with band energies (18 atoms, 36 k-points, bands at 1 k-point): 36 s on 16 vCPUs (AMD EPYC).", "Our DFT code, r²SCAN single point with band energies (18 atoms, 108 k-points, bands at 4 k-points): 8 s on 4 vCPUs (AMD EPYC).", "Our DFT code, r²SCAN DFPT Γ-point phonons, permittivity and Born charges with their ground state (18 atoms, 75 k-points, further k-points of its own for the field's response): 34 s on 16 vCPUs (AMD EPYC).", "pydefect, finite-size charge corrections, 14 runs: 2 to 3 s each on 4 vCPUs (AMD EPYC), summing to 32 s.", "Its runs, timed or not, include those on the perfect crystal, and the semilocal search for the defect's structures."]}}